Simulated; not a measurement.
{"formula": "HgCd2SeS2", "space_group": "Cmc2_1", "property": "band gap under pressure", "method": {"name": "r²SCAN+rVV10, from cells of slightly less and more volume with the shape and atoms relaxed, at 0 K", "program": "dft", "known_error": "In our tests of r²SCAN on nine mostly stiff crystals without moments, the gap's dE/d ln V was on average 1.0 eV from the measured one and its dE/dP 7 meV per GPa, though a soft crystal's error per GPa can be many times that."}, "notes": ["The slopes leave out spin–orbit coupling, which can change them.", "The remaining notes are on the crystal's structure and ground state.", "Without spin–orbit coupling, a narrow gap in r²SCAN+rVV10 of a compound of Sb, Te, Hg or Tl can be too wide as well as too narrow."], "structure": {"cell": {"a": 12.623, "b": 7.278, "c": 6.87}, "sites": [["Hg", "4a", 0, 0.1774, 0], ["Cd", "8b", 0.1722, 0.3383, 0.4831], ["Se", "4a", 0, 0.1718, 0.6115], ["S", "8b", 0.1696, 0.3363, 0.114]], "relaxed_in": "r²SCAN+rVV10", "starting_structure": "a calculated one from the Alexandria database"}, "values": {"gap_slope_with_pressure_meV_per_GPa": 32.9, "gap_slope_with_log_volume_eV": -1.96, "least_direct_gap_slope_with_log_volume_eV": -1.96, "hydrostatic_bulk_modulus_GPa": 59.4}, "ground_state": {"method": "r²SCAN+rVV10", "program": "dft", "energy_above_hull_meV_per_atom": 29, "band_gap_eV": 0.81, "band_gap_with_spin_orbit_eV": 0.78, "magnetic_order": "none"}, "notes_on_the_results": {"notes": ["With 2% less and more volume (steps of 0.02 in ln V), and the shape and atoms relaxed, the pressure changes by +1.24 and −1.13 GPa, which is a bulk modulus of 59.4 GPa. Each 1% of volume changes a by 0.35%, b by 0.34% and c by 0.31%.", "The r²SCAN+rVV10 gap changes by +39 meV when squeezed and by −39 meV when stretched, so dE/d ln V is −1.96 eV and dE/dP is 32.9 meV per GPa.", "The gap stays direct, so the least direct gap has nearly the same slope."]}, "run_times": {"this_property": ["r²SCAN+rVV10 relaxation in a fixed cell, 8 runs (12 atoms, 120 k-points): from 13 s (1 step) to 41 s (6 steps) on 16 vCPUs (AMD EPYC), summing to 3.2 min.", "r²SCAN+rVV10 single point with band energies, 3 runs (12 atoms, bands at 39 k-points): from 10 s (72 k-points) to 14 s (96 k-points) on 16 vCPUs (AMD EPYC), summing to 37 s.", "Together these used 61 vCPU-minutes."]}}